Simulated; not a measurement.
{"molecule": "TiCl(NH2)3", "what": "The cross section and rate for the ionisation of triamidochlorotitanium by electrons, with its polarisability, in the gas", "formula": "H6ClN3Ti", "ligands": {"NH2": "amido"}, "about": "Each species is calculated as one molecule in vacuum, in its lowest form found. Molecules are chosen to fill series, and some have never been made.", "series": ["The ions of MCl(NH2)3, in the gas", "The ions of Ti(NH2)3X, in the gas", "The ions of TiClX3, in the gas", "The ions of TiCl₄₋ₙ(NH2)ₙ, in the gas", "The ions of TiCl(NH2)ₙ, in the gas"], "method": {"structure": "The lowest form found of the neutral, a singlet, from starts that the learned potential OrbMol-v2 proposed. It was relaxed in ωB97X-D3(BJ), in PySCF.", "cross_section": "The binary-encounter-Bethe (BEB) model of Kim and Rudd (Phys. Rev. A 50, 3954), a formula with no fitted constant, on the binding and kinetic energies of Hartree–Fock orbitals from PySCF 2.15.1. Those are in def2-TZVP. The level with the largest share (54%) of the orbital that ωB97X-D3(BJ)'s ion lacks is moved to ωB97M-V's vertical ionisation energy, as is any that lies above that, and the others keep Hartree–Fock's energies, which are often too deep. The rates depend strongly on those levels, so they're rougher than the peak. It's the total over all the ions that a collision gives, but leaves out excitation followed by autoionisation. Orbitals of like energies are listed together. Atoms beyond Ne have that basis uncontracted, and SBKJC core potentials, after Huo and Kim (Chem. Phys. Lett. 319, 576). Ionisation from those cores is left out.", "on_G₀W₀'s_levels": "The same sum, on ωB97X-D3(BJ)'s orbitals in that basis, with their binding energies from PySCF's G₀W₀ (density-fitted, by analytic continuation), and with no level moved. Each estimates a band of the photoelectron spectrum, without spin–orbit coupling, though beyond about 20 eV a real band often breaks up into satellites. Levels that DFT puts deeper than 40 eV only keep DFT's energies, and are marked so. A level's make-up is Löwdin's, in the free atoms' orbitals.", "dipole_and_polarisability": "ωB97M-V without its VV10 term, in PySCF, with all electrons in x2c-TZVPPall and diffuse functions. The polarisability is the electronic part alone, from the dipole in small static fields."}, "checks_against_measurements": ["On 1 measured peak cross section of a transition metal's compound, BEB on Hartree–Fock's levels is off by 0.30 Å² (2.0%), but that is too few to judge. BEB on G₀W₀'s levels is off by 9.7%.", "The rates, and the cross sections away from the peak, aren't checked.", "On 23 measured first photoelectron bands of transition metals' compounds (mostly closed shells), G₀W₀ is off by a mean of 0.25 eV (2.6%) and at most 0.7 eV, which passes the limit of 5% that was set beforehand. Their deeper levels aren't checked.", "On 16 measured polarisabilities (of hydrides, halides, three metallocenes and OsO4), ωB97M-V is off by a mean of 0.31 Å³ (3.6%), which passes the limit of 6% that was set beforehand, as do its trends. It had no case like this one, so this counts as unchecked."], "vertical_ionisation_energy_eV": {"ωB97M-V": 9.71, "PBE0-D3(BJ)": 9.34, "r²SCAN-D4": 9.1, "B2GP-PLYP-D3(BJ)": 9.62, "CCSD(T)": 9.7}, "Hartree–Fock_orbitals_[binding_eV,kinetic_eV,electrons]": [[10.9, 40.4, 2, "moved to the ionisation energy"], [11.0, 38.2, 4], [12.3, 25.3, 4], [13.3, 29.5, 2], [14.9, 51.2, 4], [15.1, 40.8, 2], [17.7, 35.2, 6], [28.4, 16.0, 2], [30.1, 51.0, 6], [52.6, 66.3, 6], [83.0, 37.7, 2], [422.7, 601.9, 6]], "BEB_cross_section_Å²": {"10 eV": 0.0337, "12 eV": 0.463, "15 eV": 2.0, "20 eV": 5.13, "30 eV": 9.48, "50 eV": 13.2, "70 eV": 14.1, "100 eV": 13.8, "200 eV": 11.1, "500 eV": 6.62, "1000 eV": 4.03}, "its_peak": {"eV": 77, "Å²": 14.1}, "BEB_rate_coefficient_for_Maxwellian_electrons_m³_per_s": {"kT = 2 eV": {"value": 3.1e-16, "with_the_methods'_highest_and_lowest_ionisation_energies": [3.1e-16, 3.7e-16]}, "kT = 3 eV": {"value": 2.7e-15, "with_the_methods'_highest_and_lowest_ionisation_energies": [2.7e-15, 3e-15]}, "kT = 5 eV": {"value": 1.8e-14, "with_the_methods'_highest_and_lowest_ionisation_energies": [1.8e-14, 1.9e-14]}, "kT = 10 eV": {"value": 9.6e-14, "with_the_methods'_highest_and_lowest_ionisation_energies": [9.6e-14, 9.9e-14]}}, "on_G₀W₀'s_levels": {"G₀W₀_levels_[binding_eV,kinetic_eV,electrons,make-up]": [[9.9, 41.1, 6, "76% N 2p"], [11.3, 27.0, 4, "73% Cl 3p"], [12.0, 32.2, 2, "82% Cl 3p"], [13.1, 55.2, 4, "65% N 2p, 20% Ti 3d"], [13.5, 42.2, 2, "73% N 2p"], [16.4, 36.2, 6, "64% N 2p, 31% H 1s"], [23.4, 16.3, 2, "91% Cl 3s"], [26.0, 51.8, 6, "62% N 2s, 29% H 1s"], [44.8, 65.1, 6, "97% Ti 3p", "DFT's"], [70.1, 37.0, 2, "96% Ti 3s", "DFT's"], [391.6, 601.4, 6, "100% N 1s", "DFT's"]], "BEB_cross_section_Å²": {"10 eV": 0.0195, "12 eV": 0.874, "15 eV": 3.05, "20 eV": 6.67, "30 eV": 11.5, "50 eV": 15.4, "70 eV": 16.2, "100 eV": 15.8, "200 eV": 12.6, "500 eV": 7.45, "1000 eV": 4.53}, "its_peak": {"eV": 74, "Å²": 16.3}, "BEB_rate_coefficient_for_Maxwellian_electrons_m³_per_s": {"kT = 2 eV": 4.8e-16, "kT = 3 eV": 3.9e-15, "kT = 5 eV": 2.4e-14, "kT = 10 eV": 1.2e-13}, "agreement": "Its first level, at 9.82 eV, is 1% above ωB97M-V's vertical ionisation energy. Its peak is 15% above that on Hartree–Fock's levels, and its rate at kT = 3 eV is 44% above theirs."}, "in_ωB97M-V": {"dipole_moment_D": 2.89, "mean_polarisability_Å³": 12.1}, "atoms_in_ωB97X-D3(BJ)_Å": "Ti 0.000 0.000 0.000; Cl -0.274 2.066 -0.816; N 1.367 -0.918 -0.888; H 1.288 -1.832 -1.311; H 2.252 -0.488 -1.125; N 0.441 0.031 1.818; H -0.020 0.639 2.483; H 1.235 -0.427 2.242; N -1.554 -1.028 -0.173; H -2.118 -1.032 -1.013; H -2.015 -1.532 0.570", "run_times": ["ωB97X-D3(BJ) relaxations of a neutral species, with its vibrations, and its single points in four functionals and with spin–orbit coupling, and its ions at that structure, its Hartree–Fock orbitals and its dipole in small fields, in PySCF (11 atoms): 1,405 s on 4 vCPUs (AMD EPYC).", "ωB97X-D3(BJ) single points of a neutral and its cation, with the neutral's Hartree–Fock orbitals and G0W0 levels, in PySCF (11 atoms): 162 s on 4 vCPUs (Intel Xeon)."]}